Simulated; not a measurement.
{"formula": "Ba7Ca", "space_group": "Fm-3m", "property": "electric field gradients and quadrupole couplings", "method": {"name": "r²SCAN", "program": "dft", "known_error": "In our tests on 74 crystals, none a known magnet or with a U, 83 quadrupole couplings lay typically 10% from the measured ones, but small ones can be far off, and in four salts with nearly degenerate d orbitals Fe's Mössbauer splittings were mostly 1.6 to 3 times too large."}, "notes": ["The gradients are for atoms at rest. Vzz is the tensor's principal value of largest size. A coupling is the size of eQVzz/h, for the isotope's tabulated quadrupole moment Q (Stone, IAEA, INDC(NDS)-0833, 2021). A site's number counts its element's sites in the structure's order."], "caution": "Some of these results are doubtful; see the notes after them.", "structure": {"cell": {"a": 12.682}, "sites": [["Ba", "4a", 0, 0, 0], ["Ba", "24d", 0, 0.25, 0.25], ["Ca", "4b", 0.5, 0.5, 0.5]], "relaxed_in": "r²SCAN", "starting_structure": "a calculated one from the Alexandria database"}, "values": {"sites": {"Ba1": {"Vzz_1e21_V_per_m2": -0.93, "asymmetry": 0.0, "Vzz_axis": "along ⟨100⟩", "isotope": "137Ba", "quadrupole_coupling_size_MHz": 5.32, "highest_NQR_line_MHz": 2.66}, "Ba2": {"Vzz_1e21_V_per_m2": -2.49, "asymmetry": 0.02, "isotope": "137Ba", "quadrupole_coupling_size_MHz": 14.2, "highest_NQR_line_MHz": 7.09}, "Ca": {"Vzz_1e21_V_per_m2": 0.13, "asymmetry": 0.0, "isotope": "43Ca", "quadrupole_coupling_size_MHz": 0.124, "highest_NQR_line_MHz": 0.026}}}, "ground_state": {"method": "r²SCAN", "program": "dft", "energy_above_hull_meV_per_atom": 31, "magnetic_order": "antiferromagnetic"}, "notes_on_the_results": {"notes": ["The structure's symmetry would allow no gradient at Ba1, but the magnetic order, or a distortion too slight to be shown, breaks that symmetry.", "At Ca, a coarser mesh of k-points may change the gradient by up to a quarter, or by 0.04 × 10²¹ V/m² where it is small.", "The gradients are those of the magnetic state, whose order, uneven filling of the orbitals or slight distortion can give a site a gradient or an asymmetry that the structure's symmetry forbids. Where it makes a site's atoms differ, the largest is given. Vzz runs from −2.49 to −1.37 at Ba2. An NQR line leaves out the hyperfine field of that order, which would split it.", "The remaining notes are on the crystal's structure and ground state.", "DFT often gives a metal weak moments that the real one lacks, so this one's may not be real.", "In its magnetic order, a distortion strains the crystal by up to 1.6%, which is averaged out in the structure that is given."]}, "run_times": {"this_property": ["r²SCAN single point with electric field gradients, 2 runs (16 atoms, spin-polarised): 94 s (96 k-points) and 2.4 min (245 k-points) on 16 vCPUs (AMD EPYC)."]}}